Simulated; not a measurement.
{"formula": "Fr2AgInBr6", "space_group": "Fm-3m", "property": "spin–orbit splittings at the band edges", "method": {"name": "r²SCAN with spin–orbit coupling", "program": "dft", "known_error": "In our tests on 11 semiconductors with no atom heavier than tellurium, r²SCAN's split-off energies were typically 5% under the measured ones (in Carrier and Wei, arXiv:cond-mat/0403409), while its gaps are usually too narrow, and its spin splittings have had only one test against measurement (Sakano et al., arXiv:1205.3005)."}, "notes": ["The bands, and so the gap, were made self-consistent with spin–orbit coupling, with no atom moved.", "The crystal has an inversion, which with time reversal keeps every level twofold, so no band's spins are split.", "The remaining notes are on the crystal's structure and ground state.", "Nearly all the compounds of Fr from which the hull is built are copies of like elements' compounds, so a missing competing phase is likelier than usual.", "r²SCAN+rVV10 puts Cu's and Ag's filled d levels too high, so such a compound's gap is typically 1 to 2 eV too narrow, and can close."], "structure": {"cell": {"a": 11.006}, "sites": [["Fr", "8c", 0.25, 0.25, 0.25], ["Ag", "4a", 0, 0, 0], ["In", "4b", 0.5, 0.5, 0.5], ["Br", "24e", 0.2554, 0, 0]], "relaxed_in": "r²SCAN+rVV10", "starting_structure": "a guess, made by putting other elements into another crystal's structure, with its cell estimated from like compounds, by learned potentials and a fit to DFT's volumes"}, "values": {"r²SCAN_gap_without_the_coupling_eV": 0.73, "r²SCAN_gap_with_the_coupling_eV": 0.7, "valence_top_at": "Γ", "conduction_bottom_at": "Γ", "valence_spin_splitting_meV": 0, "valence_spin_splitting_coefficient_α_eV_Å": 0, "conduction_spin_splitting_meV": 0, "conduction_spin_splitting_coefficient_α_eV_Å": 0}, "ground_state": {"method": "r²SCAN+rVV10", "program": "dft", "energy_above_hull_meV_per_atom": 0, "magnetic_order": "none"}, "notes_on_the_results": {"notes": ["Without the coupling, neither edge is a threefold level that lies clear of the other bands, so no split-off energy is given."]}, "run_times": {"this_property": ["r²SCAN single point, 2 runs (10 atoms): 6 s (3×3×3 k-mesh) and 8 s (5×5×5 k-mesh) on 4 vCPUs (Intel Xeon).", "r²SCAN single point with band energies, 2 runs (10 atoms, 4×4×4 k-mesh): 15 s (bands at 2 k-points) and 28 s (bands at 32 k-points) on 4 vCPUs (Intel Xeon).", "r²SCAN+SOC single point with band energies (10 atoms, 4×4×4 k-mesh, with a search for the band edges over many further k-points): 30 s on 16 vCPUs (AMD EPYC).", "Together these used 12 vCPU-minutes."]}}